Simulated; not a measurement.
{"formula": "Ba2MgIn2Sb4", "space_group": "C2/m", "property": "band gap", "method": {"name": "HSE06, without phonons or spin–orbit coupling, but for the values that name the coupling", "program": "dft", "known_error": "In our tests HSE06 closed several narrow gaps, of up to 0.3 eV, and an optical one of 0.75 eV. A zero can also be false where the real crystal has a lower symmetry."}, "values": {"band_gap_eV": 0.0, "band_gap_with_spin_orbit_eV": 0.0}, "structure": {"cell": {"a": 16.853, "b": 5.108, "c": 7.054, "beta": 110.46}, "sites": [["Ba", "4i", 0.1324, 0, 0.6033], ["Mg", "2a", 0, 0, 0], ["In", "4i", 0.3353, 0, 0.0001], ["Sb", "4i", 0.2017, 0, 0.1982], ["Sb", "4i", 0.4922, 0, 0.7367]], "relaxed_in": "r²SCAN+rVV10", "starting_structure": "a calculated one from the Alexandria database"}, "ground_state": {"method": "r²SCAN+rVV10", "program": "dft", "energy_above_hull_meV_per_atom": 63, "band_gap_eV": 0.0, "band_gap_with_spin_orbit_eV": 0.0, "magnetic_order": "none"}, "notes_on_the_results": {"notes": ["When HSE06 is made self-consistent with spin–orbit coupling, there is still no gap."]}, "run_times": {"this_property": ["HSE06 single point with band energies (9 atoms, 72 k-points, bands at 8 k-points): 48 s on 16 vCPUs (AMD EPYC).", "r²SCAN+SOC single point with band energies (9 atoms, 120 k-points, with a search for the band edges over many further k-points): 54 s on 16 vCPUs (Intel Xeon).", "HSE06+SOC single point with band energies (9 atoms, 72 k-points, bands at 4 k-points): 2.9 min on 32 vCPUs (AMD EPYC).", "r²SCAN single point (9 atoms, 36 k-points): 12 s on 4 vCPUs (Intel Xeon).", "r²SCAN single point (9 atoms, 320 k-points): 18 s on 16 vCPUs (Intel Xeon).", "r²SCAN single point with band energies (9 atoms, 160 k-points, bands at 241 k-points): 34 s on 16 vCPUs (Intel Xeon).", "Together these used 2.2 vCPU-hours."]}}